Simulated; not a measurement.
{"formula": "ScZrFeRh", "space_group": "P4mm", "property": "electric field gradients and quadrupole couplings", "method": {"name": "r²SCAN", "program": "dft", "known_error": "In our tests on 74 crystals, none a known magnet or with a U, 83 quadrupole couplings lay typically 10% from the measured ones, but small ones can be far off, and in four salts with nearly degenerate d orbitals Fe's Mössbauer splittings were mostly 1.6 to 3 times too large."}, "notes": ["The gradients are for atoms at rest. Vzz is the tensor's principal value of largest size. A coupling is the size of eQVzz/h, for the isotope's tabulated quadrupole moment Q (Stone, IAEA, INDC(NDS)-0833, 2021).", "The gradients are those of the magnetic state, whose order, uneven filling of the orbitals or slight distortion can give a site a gradient or an asymmetry that the structure's symmetry forbids. Where it makes a site's atoms differ, the largest is given. An NQR line leaves out the hyperfine field of that order, which would split it.", "The remaining notes are on the crystal's structure and ground state.", "r²SCAN puts the magnetic metals Cr, Fe and Co too low in energy beside many of their compounds, so one that has been made can seem unstable, most of all where that element is among its competing phases.", "r²SCAN can give a metal moments that are too large, or that the real one lacks, and can choose the wrong order."], "caution": "Some of these results are doubtful; see the notes after them.", "structure": {"cell": {"a": 3.188, "c": 6.469}, "sites": [["Sc", "1a", 0, 0, 0], ["Zr", "1a", 0, 0, 0.4803], ["Fe", "1b", 0.5, 0.5, 0.2518], ["Rh", "1b", 0.5, 0.5, 0.743]], "relaxed_in": "r²SCAN", "starting_structure": "a calculated one from the Alexandria database"}, "values": {"sites": {"Sc": {"Vzz_1e21_V_per_m2": -0.81, "asymmetry": 0.14, "Vzz_axis": "along c (towards a neighbouring Zr)", "isotope": "45Sc", "quadrupole_coupling_size_MHz": 4.29, "highest_NQR_line_MHz": 0.918}, "Zr": {"Vzz_1e21_V_per_m2": 0.4, "asymmetry": 0.67, "isotope": "91Zr", "quadrupole_coupling_size_MHz": 1.72, "highest_NQR_line_MHz": 0.48}, "Fe": {"Vzz_1e21_V_per_m2": 1.38, "asymmetry": 0.23}, "Rh": {"Vzz_1e21_V_per_m2": 1.57, "asymmetry": 0.53}}}, "ground_state": {"method": "r²SCAN", "program": "dft", "energy_above_hull_meV_per_atom": 120, "magnetic_order": "antiferromagnetic", "kind_of_order_is_decided_in_this_method": false}, "notes_on_the_results": {"notes": ["At Zr, Fe and Rh, a coarser mesh of k-points may change the gradient by up to a quarter, or by 0.04 × 10²¹ V/m² where it is small.", "The remaining notes are on the crystal's structure and ground state.", "The magnetic order is undecided, since the lowest states are too close to rank with confidence.", "In its magnetic order, a distortion strains the crystal by up to 0.3%, which is averaged out in the structure that is given."]}, "run_times": {"this_property": ["r²SCAN single point with electric field gradients, 2 runs (8 atoms, spin-polarised): 53 s (1,372 k-points) and 1.8 min (2,916 k-points) on 16 vCPUs (AMD EPYC)."]}}